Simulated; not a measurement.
{"formula": "LiIn3As2Se2", "space_group": "P-4m2", "property": "spin–orbit splittings at the band edges", "method": {"name": "r²SCAN with spin–orbit coupling", "program": "dft", "known_error": "In our tests on 11 semiconductors with no atom heavier than tellurium, r²SCAN's split-off energies were typically 5% under the measured ones (in Carrier and Wei, arXiv:cond-mat/0403409), while its gaps are usually too narrow, and its spin splittings have had only one test against measurement (Sakano et al., arXiv:1205.3005)."}, "notes": ["The bands, and so the gap, were made self-consistent with spin–orbit coupling, with no atom moved."], "caution": "The crystal's structure or ground state is in some doubt; see the notes after the results.", "structure": {"cell": {"a": 4.246, "c": 11.955}, "sites": [["Li", "1a", 0, 0, 0], ["In", "1d", 0, 0, 0.5], ["In", "2f", 0.5, 0.5, 0.2432], ["As", "2g", 0, 0.5, 0.3714], ["Se", "2g", 0, 0.5, 0.8851]], "relaxed_in": "r²SCAN+rVV10", "starting_structure": "a calculated one, made by putting other elements into a structure from the Materials Project or the Crystallography Open Database and relaxing it with the learned potential PET-OMat"}, "values": {"r²SCAN_gap_without_the_coupling_eV": 0.82, "r²SCAN_gap_with_the_coupling_eV": 0.72, "valence_top_at": "Γ", "conduction_bottom_at": "Γ", "valence_split_off_energy_eV": 0.33, "valence_spin_splitting_meV": 0, "valence_spin_splitting_coefficient_α_eV_Å": 0.17, "conduction_spin_splitting_meV": 0, "conduction_spin_splitting_coefficient_α_eV_Å": "under 0.05"}, "ground_state": {"method": "r²SCAN+rVV10", "program": "dft", "energy_above_hull_meV_per_atom": 6, "magnetic_order": "none"}, "notes_on_the_results": {"notes": ["Without the coupling, the valence edge at Γ has three levels within 207 meV. With it, the second pair of levels there lies 90 meV lower than the first, and the third 421 meV lower. That fits one threefold level which the crystal field has split, with a split-off energy of 326 meV, though the levels' orbitals weren't examined.", "Without the coupling, the conduction edge isn't a threefold level that lies clear of the other bands, so it gets no split-off energy.", "Spins at the valence edge: the band's two branches lie within 1 meV of each other. Near Γ they part by 2αk, with a linear coefficient α of 0.17 eV Å across [0 0 1] and next to nothing along it. The two branches carry next to no spin.", "Spins at the conduction edge: the band's two branches lie within 1 meV of each other. Near Γ they have no splitting that is linear in k, or one with a coefficient under 0.05 eV Å. The fit gives about 0.041, which is too small to be resolved here.", "The remaining notes are on the crystal's structure and ground state.", "At its size, the gap in r²SCAN+rVV10 is typically 20 to 40% too narrow, by our tests, and can be under half the real one."]}, "run_times": {"this_property": ["r²SCAN single point, 2 runs (8 atoms): 10 s (50 k-points) and 31 s (196 k-points) on 4 vCPUs (Intel Xeon).", "r²SCAN single point with band energies, 2 runs (8 atoms, 100 k-points): 10 s (bands at 3 k-points) and 25 s (bands at 78 k-points) on 4 vCPUs (Intel Xeon).", "r²SCAN+SOC single point with band energies (8 atoms, 100 k-points, with a search for the band edges over many further k-points): 39 s on 16 vCPUs (Intel Xeon).", "Together these used 15 vCPU-minutes."]}}